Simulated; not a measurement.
{"formula": "V3Fe3Al2", "space_group": "R3m", "property": "electric field gradients and quadrupole couplings", "method": {"name": "r²SCAN", "program": "dft", "known_error": "In our tests on 74 crystals, none a known magnet or with a U, 83 quadrupole couplings lay typically 10% from the measured ones, but small ones can be far off, and in four salts with nearly degenerate d orbitals Fe's Mössbauer splittings were mostly 1.6 to 3 times too large."}, "notes": ["The gradients are for atoms at rest. Vzz is the tensor's principal value of largest size. A coupling is the size of eQVzz/h, for the isotope's tabulated quadrupole moment Q (Stone, IAEA, INDC(NDS)-0833, 2021). A site's number counts its element's sites in the structure's order.", "The gradients are those of the magnetic state, whose order, uneven filling of the orbitals or slight distortion can give a site a gradient or an asymmetry that the structure's symmetry forbids. Where it makes a site's atoms differ, the largest is given. An NQR line leaves out the hyperfine field of that order, which would split it.", "The remaining notes are on the crystal's structure and ground state.", "r²SCAN puts the magnetic metals Cr, Fe and Co too low in energy beside many of their compounds, so one that has been made can seem unstable, most of all where that element is among its competing phases.", "r²SCAN can give a metal moments that are too large, or that the real one lacks, and can choose the wrong order.", "r²SCAN's large moments on V made several metals' volumes over 5% too large in our tests."], "values": {"sites": {"V1": {"Vzz_1e21_V_per_m2": 1.01, "asymmetry": 0.0, "isotope": "51V", "quadrupole_coupling_size_MHz": 1.27, "highest_NQR_line_MHz": 0.273}, "V2": {"Vzz_1e21_V_per_m2": -0.72, "asymmetry": 0.0, "isotope": "51V", "quadrupole_coupling_size_MHz": 0.905, "highest_NQR_line_MHz": 0.194}, "V3": {"Vzz_1e21_V_per_m2": -1.29, "asymmetry": 0.0, "isotope": "51V", "quadrupole_coupling_size_MHz": 1.62, "highest_NQR_line_MHz": 0.347}, "Fe1": {"Vzz_1e21_V_per_m2": -0.49, "asymmetry": 0.0}, "Fe2": {"Vzz_1e21_V_per_m2": 0.35, "asymmetry": 0.0}, "Fe3": {"Vzz_1e21_V_per_m2": 0.65, "asymmetry": 0.0}, "Al1": {"Vzz_1e21_V_per_m2": -0.14, "asymmetry": 0.0, "Vzz_axis": "along c (along its bonds to Fe and V)", "isotope": "27Al", "quadrupole_coupling_size_MHz": 0.48, "highest_NQR_line_MHz": 0.144}, "Al2": {"Vzz_1e21_V_per_m2": 0.14, "asymmetry": 0.0, "Vzz_axis": "along c (towards a neighbouring Fe)", "isotope": "27Al", "quadrupole_coupling_size_MHz": 0.5, "highest_NQR_line_MHz": 0.15}}}, "structure": {"cell": {"a": 4.079, "c": 20.116}, "sites": [["V", "3a", 0, 0, 0], ["V", "3a", 0, 0, 0.1275], ["V", "3a", 0, 0, 0.5048], ["Fe", "3a", 0, 0, 0.3764], ["Fe", "3a", 0, 0, 0.6265], ["Fe", "3a", 0, 0, 0.8769], ["Al", "3a", 0, 0, 0.2552], ["Al", "3a", 0, 0, 0.7474]], "relaxed_in": "r²SCAN", "starting_structure": "a calculated one from the Alexandria database"}, "ground_state": {"method": "r²SCAN", "program": "dft", "energy_above_hull_meV_per_atom": 54, "magnetic_order": "ferrimagnetic"}, "notes_on_the_results": {"notes": ["By Löwdin's projections, Al1's p orbital along the axis of Vzz holds 0.92 electrons, and the two across it 0.93 each on average; Al2's p orbital along the axis of Vzz holds 0.93 electrons, and the two across it 0.92 each on average. These counts move charge from anions to cations, so they compare only between sites with like neighbours, and to about 0.03 electron. In our tests an imbalance of under 0.2 electron followed the gradient poorly.", "At V1, V2, V3, Fe1, Fe2 and Fe3, a coarser mesh of k-points may change the gradient by up to a quarter, or by 0.04 × 10²¹ V/m² where it is small."]}, "run_times": {"this_property": ["r²SCAN single point with electric field gradients, 2 runs (8 atoms, spin-polarised): 96 s (2,048 k-points) and 3.0 min (4,000 k-points) on 16 vCPUs (AMD EPYC).", "r²SCAN single point (8 atoms, 864 k-points, spin-polarised): 2.9 min on 4 vCPUs (AMD EPYC).", "Together these used 85 vCPU-minutes."]}}